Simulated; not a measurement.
{"formula": "BaV4O9", "space_group": "P2/c", "property": "phonon spectrum", "method": {"name": "harmonic phonons by finite displacements in r²SCAN+U", "program": "The DFT code for the forces and phonopy 4.13 for the interpolation, with our own scripts for the force constants and sums", "known_error": "In our tests of r²SCAN on magnetic insulators, mostly with a U, the highest optical frequency at Γ, without any longitudinal shift, was typically 1% from the measured one and at worst 35% (17 crystals), and the entropy, which lacks the spins' part, up to 22% too low (4)."}, "notes": ["The force constants are from frozen waves at 12 distinct wavevectors, on a superlattice that is at least 15 Å across.", "The LO–TO splitting is from Born charges and ε∞ found by perturbation theory with PBEsol+U, on the crystal as relaxed in PBEsol+U, with a U of 2.4 eV on V, so the longitudinal modes and the highest frequency are less sure than the rest.", "The optical frequencies at Γ are without the shift of the longitudinal modes.", "The sums over the modes are given whether or not the crystal survives to each temperature, and leave out anharmonicity, thermal expansion and the spins' part.", "An instability between the calculated wavevectors could be missed, as could a weak one to a uniform strain.", "The Debye temperature is that of a Debye spectrum with the same mean frequency, and can lie far from the usual one, which rests on the sound waves.", "The dispersion's lines are in the reciprocal axes of the conventional cell, and run from Γ up to the wave that doubles the primitive cell. A point with * is interpolated, which is least sure for the lowest branches, and can make a real mode imaginary. At ζ = 0 the longitudinal modes have their shift for that direction.", "Wavevectors q are in the reciprocal axes of the conventional cell.", "The remaining notes are on the crystal's structure and ground state.", "r²SCAN+U can choose the wrong magnetic order, or give one to a crystal that really has none.", "A U can give moments to a compound with one d electron that really has none, as it does the metal SrVO₃, and VO₂, whose ions really pair."], "caution": "The crystal's structure or ground state is in some doubt; see the notes after the results.", "values": {"has_imaginary_modes": false, "highest_frequency_cm-1": 1005, "optical_frequencies_at_gamma_cm-1": [63, 67, 72, 73, 83, 91, 109, 139, 149, 151, 171, 172, 175, 175, 188, 197, 198, 204, 222, 224, 230, 230, 234, 239, 247, 256, 263, 265, 275, 279, 279, 282, 287, 310, 311, 328, 335, 344, 344, 347, 371, 387, 388, 391, 394, 405, 407, 424, 424, 464, 468, 470, 478, 481, 482, 495, 506, 510, 510, 522, 532, 537, 538, 548, 553, 561, 570, 580, 588, 618, 637, 650, 673, 714, 714, 744, 744, 937, 951, 984, 999], "highest_longitudinal_frequency_at_gamma_cm-1": 1000, "frequencies_at_zone_boundary_cm-1": {"q = (1/2, 0, 1/2)": [41, 41, 70, 70, 75, 75, 77, 77, 97, 97, 129, 129, 169, 169, 173, 173, 181, 181, 194, 194, 221, 221, 224, 224, 235, 235, 240, 240, 265, 265, 269, 269, 272, 272, 290, 290, 314, 314, 328, 328, 337, 337, 362, 362, 373, 373, 402, 402, 414, 414, 424, 424, 469, 469, 482, 482, 489, 489, 503, 503, 515, 515, 529, 529, 538, 538, 553, 553, 577, 577, 592, 592, 617, 617, 659, 659, 737, 737, 746, 746, 968, 968, 996, 996], "q = (0, 0, 1/2)": [50, 50, 61, 61, 70, 70, 81, 81, 106, 106, 126, 126, 171, 171, 174, 174, 177, 177, 196, 196, 211, 211, 224, 224, 239, 239, 242, 242, 265, 265, 271, 271, 277, 277, 289, 289, 317, 317, 324, 324, 336, 336, 366, 366, 374, 374, 403, 403, 413, 413, 424, 424, 470, 470, 481, 481, 487, 487, 505, 505, 511, 511, 535, 535, 538, 538, 552, 552, 577, 577, 590, 590, 639, 639, 684, 684, 714, 714, 744, 744, 943, 943, 993, 993], "q = (1/2, 0, 0)": [52, 57, 59, 63, 66, 70, 71, 85, 101, 109, 121, 146, 152, 163, 172, 179, 180, 188, 189, 201, 222, 223, 224, 231, 234, 234, 235, 248, 256, 258, 267, 277, 277, 277, 284, 288, 304, 308, 330, 333, 344, 345, 347, 369, 388, 389, 392, 392, 406, 408, 421, 423, 464, 468, 474, 480, 483, 483, 495, 503, 514, 514, 524, 532, 536, 542, 548, 552, 555, 572, 580, 588, 618, 648, 651, 662, 729, 741, 742, 757, 960, 982, 998, 1000], "q = (0, 1/2, 0)": [57, 64, 69, 70, 77, 83, 114, 115, 134, 145, 150, 154, 163, 167, 177, 188, 189, 190, 191, 194, 202, 210, 215, 220, 228, 239, 240, 245, 253, 258, 259, 262, 266, 273, 279, 297, 305, 309, 320, 334, 341, 345, 354, 362, 374, 374, 390, 394, 406, 406, 443, 444, 454, 459, 469, 472, 490, 490, 499, 503, 511, 516, 520, 526, 532, 545, 546, 561, 567, 582, 586, 609, 623, 644, 655, 656, 726, 732, 733, 741, 938, 953, 976, 984], "q = (1/2, 1/2, 0)": [60, 65, 69, 72, 75, 77, 115, 125, 134, 147, 148, 158, 163, 164, 165, 166, 186, 186, 194, 202, 207, 213, 224, 229, 231, 235, 235, 236, 253, 256, 259, 265, 272, 278, 282, 297, 303, 303, 322, 335, 340, 342, 355, 361, 374, 374, 391, 394, 401, 406, 445, 447, 456, 463, 470, 474, 486, 489, 496, 503, 512, 517, 518, 524, 538, 539, 545, 557, 569, 584, 590, 611, 633, 637, 640, 653, 713, 720, 748, 755, 950, 962, 970, 977], "q = (1/2, 1/2, 1/2)": [62, 62, 70, 70, 77, 77, 122, 122, 143, 143, 152, 152, 167, 167, 170, 170, 177, 177, 192, 192, 217, 217, 223, 223, 230, 230, 237, 237, 258, 258, 265, 265, 270, 270, 291, 291, 298, 298, 331, 331, 334, 334, 371, 371, 374, 374, 394, 394, 398, 398, 447, 447, 459, 459, 468, 468, 496, 496, 504, 504, 506, 506, 521, 521, 539, 539, 552, 552, 582, 582, 597, 597, 632, 632, 648, 648, 716, 716, 753, 753, 956, 956, 974, 974], "q = (0, 1/2, 1/2)": [63, 63, 70, 70, 80, 80, 119, 119, 140, 140, 144, 144, 169, 169, 177, 177, 192, 192, 197, 197, 203, 203, 218, 218, 236, 236, 239, 239, 254, 254, 263, 263, 271, 271, 291, 291, 294, 294, 330, 330, 335, 335, 370, 370, 376, 376, 396, 396, 401, 401, 446, 446, 456, 456, 468, 468, 497, 497, 502, 502, 506, 506, 518, 518, 544, 544, 551, 551, 583, 583, 592, 592, 631, 631, 659, 659, 728, 728, 737, 737, 945, 945, 981, 981]}, "dispersion_cm-1": {"(ζ, 0, 0)": {"ζ = 0": [0, 0, 0, 63, 67, 72, 74, 91, 109, 133, 139, 149, 151, 172, 172, 175, 175, 188, 197, 198, 204, 222, 223, 230, 230, 234, 239, 247, 256, 263, 265, 275, 279, 279, 282, 287, 311, 312, 328, 335, 344, 344, 347, 371, 387, 388, 391, 394, 405, 408, 424, 424, 464, 468, 475, 480, 481, 482, 495, 506, 510, 512, 522, 532, 537, 538, 548, 553, 561, 571, 580, 588, 618, 650, 650, 673, 714, 744, 744, 751, 951, 985, 994, 999], "ζ = 1/4*": [30, 32, 44, 64, 67, 72, 73, 84, 105, 126, 130, 148, 152, 167, 173, 176, 176, 188, 193, 202, 209, 224, 229, 229, 232, 235, 236, 247, 256, 260, 266, 275, 279, 279, 283, 288, 307, 310, 329, 334, 343, 345, 347, 370, 387, 389, 391, 393, 406, 408, 422, 424, 464, 468, 474, 480, 481, 483, 495, 504, 512, 513, 523, 532, 537, 539, 548, 553, 559, 572, 580, 588, 618, 649, 651, 668, 721, 742, 743, 754, 955, 984, 996, 999], "ζ = 1/2": [52, 57, 59, 63, 66, 70, 71, 85, 101, 109, 121, 146, 152, 163, 172, 179, 180, 188, 189, 201, 222, 223, 224, 231, 234, 234, 235, 248, 256, 258, 267, 277, 277, 277, 284, 288, 304, 308, 330, 333, 344, 345, 347, 369, 388, 389, 392, 392, 406, 408, 421, 423, 464, 468, 474, 480, 483, 483, 495, 503, 514, 514, 524, 532, 536, 542, 548, 552, 555, 572, 580, 588, 618, 648, 651, 662, 729, 741, 742, 757, 960, 982, 998, 1000]}, "(0, ζ, 0)": {"ζ = 0": [0, 0, 0, 63, 67, 72, 73, 83, 97, 109, 139, 149, 151, 171, 172, 175, 175, 188, 197, 197, 204, 223, 230, 230, 231, 234, 239, 247, 256, 263, 265, 275, 279, 282, 287, 298, 310, 311, 328, 335, 344, 344, 348, 371, 387, 391, 394, 405, 407, 421, 424, 441, 468, 469, 470, 478, 481, 482, 495, 507, 510, 522, 532, 537, 538, 548, 552, 553, 565, 570, 588, 618, 622, 637, 653, 673, 714, 731, 744, 744, 937, 951, 991, 999], "ζ = 1/4": [44, 58, 64, 67, 74, 80, 80, 87, 122, 133, 135, 157, 167, 168, 173, 173, 182, 191, 196, 201, 203, 208, 217, 225, 226, 235, 241, 250, 254, 258, 263, 264, 277, 283, 290, 301, 308, 310, 316, 327, 338, 339, 363, 370, 374, 384, 391, 401, 410, 416, 431, 447, 454, 466, 472, 476, 481, 486, 499, 504, 514, 517, 521, 531, 539, 543, 548, 559, 567, 577, 587, 611, 631, 642, 652, 663, 719, 734, 740, 741, 938, 952, 984, 991], "ζ = 1/2": [57, 64, 69, 70, 77, 83, 114, 115, 134, 145, 150, 154, 163, 167, 177, 188, 189, 190, 191, 194, 202, 210, 215, 220, 228, 239, 240, 245, 253, 258, 259, 262, 266, 273, 279, 297, 305, 309, 320, 334, 341, 345, 354, 362, 374, 374, 390, 394, 406, 406, 443, 444, 454, 459, 469, 472, 490, 490, 499, 503, 511, 516, 520, 526, 532, 545, 546, 561, 567, 582, 586, 609, 623, 644, 655, 656, 726, 732, 733, 741, 938, 953, 976, 984]}, "(0, 0, ζ)": {"ζ = 0": [0, 0, 0, 63, 67, 72, 83, 87, 91, 109, 139, 149, 151, 172, 174, 175, 175, 188, 197, 199, 204, 222, 223, 230, 230, 234, 239, 247, 256, 263, 265, 275, 279, 282, 287, 303, 311, 317, 328, 335, 344, 344, 347, 371, 387, 388, 392, 394, 405, 412, 424, 424, 464, 468, 470, 481, 482, 495, 506, 510, 510, 522, 532, 532, 537, 538, 553, 554, 561, 580, 588, 617, 618, 650, 673, 679, 714, 714, 744, 744, 937, 951, 985, 999], "ζ = 1/4*": [30, 34, 54, 61, 67, 70, 82, 92, 94, 97, 129, 142, 164, 172, 175, 175, 177, 183, 188, 204, 208, 217, 224, 225, 236, 238, 240, 244, 253, 266, 267, 275, 281, 281, 283, 299, 314, 317, 323, 328, 337, 342, 359, 372, 373, 383, 395, 399, 414, 414, 422, 425, 467, 470, 474, 481, 482, 493, 505, 509, 510, 517, 533, 534, 537, 538, 550, 558, 565, 581, 586, 604, 629, 646, 679, 681, 714, 714, 744, 744, 939, 948, 987, 997], "ζ = 1/2": [50, 50, 61, 61, 70, 70, 81, 81, 106, 106, 126, 126, 171, 171, 174, 174, 177, 177, 196, 196, 211, 211, 224, 224, 239, 239, 242, 242, 265, 265, 271, 271, 277, 277, 289, 289, 317, 317, 324, 324, 336, 336, 366, 366, 374, 374, 403, 403, 413, 413, 424, 424, 470, 470, 481, 481, 487, 487, 505, 505, 511, 511, 535, 535, 538, 538, 552, 552, 577, 577, 590, 590, 639, 639, 684, 684, 714, 714, 744, 744, 943, 943, 993, 993]}}, "density_of_states": {"bin_width_cm-1": 100, "percent_of_modes": [9, 14, 20, 14, 13, 15, 5, 5, 0, 5, 0]}, "mean_frequency_cm-1": 385, "mean_frequency_by_element_cm-1": {"Ba": 76, "V": 325, "O": 445}, "debye_temperature_of_the_mean_frequency_K": 738, "widest_gap_cm-1": 180, "branch_groups": [{"branches": 76, "range_cm-1": [0, 684], "kinetic_energy_percent": {"O": 63, "V": 29}}, {"branches": 4, "range_cm-1": [713, 757], "kinetic_energy_percent": {"O": 81, "V": 19}}, {"branches": 4, "range_cm-1": [937, 1005], "kinetic_energy_percent": {"O": 76, "V": 24}}], "zero_point_energy_meV_per_atom": 71.5, "vibrational_free_energy_meV_per_atom": {"50 K": 71, "100 K": 70, "200 K": 61, "298 K": 46, "600 K": -37, "1000 K": -202}, "vibrational_entropy_J_per_K_mol_atoms": {"50 K": 1.4, "100 K": 4.6, "200 K": 12.0, "298 K": 18.6, "600 K": 33.2, "1000 K": 45.3}, "isochoric_heat_capacity_J_per_K_mol_atoms": {"50 K": 2.7, "100 K": 7.2, "200 K": 14.4, "298 K": 18.5, "600 K": 22.8, "1000 K": 24.1}, "isochoric_specific_heat_at_298_K_J_per_g_K": 0.533, "mean_on_site_force_constant_N_per_m": {"Ba": 58, "V": 440, "O": 229}, "rms_displacement_along_one_axis_at_298_K_Å": {"Ba": 0.108, "V": 0.069, "O": 0.087}, "rms_displacement_along_one_axis_at_0_K_Å": {"Ba": 0.042, "V": 0.038, "O": 0.057}, "rms_displacement_by_axis_at_298_K_Å": {"Ba": {"a": 0.107, "b": 0.098, "c": 0.117}, "V": {"a": 0.077, "b": 0.063, "c": 0.064}, "O": {"a": 0.088, "b": 0.082, "c": 0.087}}}, "structure": {"cell": {"a": 7.77, "b": 4.975, "c": 9.344, "beta": 111.35}, "sites": [["Ba", "2e", 0, 0.1721, 0.25], ["V", "4g", 0.3082, 0.2621, 0.6537], ["V", "4g", 0.4315, 0.2489, 0.0495], ["O", "2f", 0.5, 0.4522, 0.25], ["O", "4g", 0.1091, 0.3614, 0.6531], ["O", "4g", 0.2375, 0.0854, 0.0571], ["O", "4g", 0.3321, 0.407, 0.4664], ["O", "4g", 0.418, 0.0805, 0.8545]], "relaxed_in": "r²SCAN+U (U = 1 eV on V)", "starting_structure": "a measured one from the Crystallography Open Database"}, "ground_state": {"method": "r²SCAN+U", "program": "dft", "energy_above_hull_meV_per_atom": 7, "magnetic_order": "antiferromagnetic"}, "notes_on_the_results": {"notes": ["The zone's boundary is listed only where a wave doubles the cell. The softest mode there has 46% of its kinetic energy on Ba, 28% on V and 26% on O. Ba moves furthest.", "The forces are those of its calculated antiferromagnetic order at 0 K.", "The remaining notes are on the crystal's structure and ground state.", "Learned potentials relaxed some other structures of this formula and put them higher, and DFT didn't calculate them, so one may still be lower."]}, "run_times": {"this_property": ["r²SCAN+U single point, 278 runs (spin-polarised): from 44 s (56 atoms, 48 k-points) to 9.5 min (112 atoms, 24 k-points) on 16 vCPUs, summing to 16 h.", "PBEsol+U single point, 3 runs (56 atoms, spin-polarised): from 13 s (20 k-points) to 47 s (72 k-points) on 16 vCPUs (AMD EPYC), summing to 74 s.", "PBEsol+U search for the lowest filling of the orbitals (56 atoms, 6 k-points, spin-polarised, light settings): 90 s on 16 vCPUs (AMD EPYC).", "PBEsol+U relaxation (56 atoms, 20 k-points, spin-polarised, 7 steps): 41 s on 16 vCPUs (AMD EPYC).", "PBEsol+U single point with band energies, 2 runs (56 atoms, 72 k-points, spin-polarised): 61 s (bands at 23 k-points) and 1.7 min (bands at 68 k-points) on 16 vCPUs (AMD EPYC).", "PBEsol+U DFPT permittivity and Born charges with their ground state (56 atoms, 40 k-points, 48-point k-mesh for the field's response in a reduced basis, spin-polarised): 24 min on 32 vCPUs (AMD EPYC).", "phonopy, phonon spectrum and thermal properties from given force constants (28 atoms): 11 s on 4 vCPUs (AMD EPYC).", "phonopy, phonon density of states from given force constants (28 atoms): 5 s on 4 vCPUs (AMD EPYC).", "phonopy, phonon dispersion from given force constants (28 atoms): 3 s on 4 vCPUs (AMD EPYC).", "Together these used 269 vCPU-hours."]}}